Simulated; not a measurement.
{"formula": "CaAgCu2Cl6", "space_group": "P-1", "property": "relaxed structure and formation energy", "method": {"name": "r²SCAN+U (U = 3 eV on Cu)", "program": "dft", "known_error": "On oxides, oxysalts and halides of mono- and divalent Cu in our tests, each left out of the fit of its elements' energies, it missed measured formation enthalpies by 0.02 eV per atom on average. Its competing phases and elements may have used any of our builds. Put on one zero, their energies agreed within 0.13 meV per atom in nine of ten, but about one magnetic run in fifty ended in another state."}, "notes": ["A learned potential took the relaxation's first steps, and DFT finished it. No distortion of lower symmetry was looked for, except any that an order of spins or orbitals brings, so the crystal may be unstable against one.", "The hull is built from a list of measured and predicted phases of these elements, in the same method. Most of those were relaxed by a learned potential and then loosely by DFT, which in a few left the potential's cell as it was.", "The energies of the metals with a U, and of O₂, F₂ and Cl₂, each have a shift that is fitted to measured formation enthalpies.", "A label such as Cu1 counts that element's sites, in the structure's order.", "The formation energy is relative to fcc Ag, fcc Ca, Cu's fitted energy and Cl₂'s fitted energy.", "Our list of phases has no other structure of this formula, so none was compared.", "Its gap is called direct or indirect in the zone of the magnetic cell, which is twice as large as the crystal's primitive cell and folds its bands.", "In our tests on five chlorides and bromides, the gap in r²SCAN with a U was up to 1.5 eV too narrow.", "r²SCAN+U can choose the wrong magnetic order, or give one to a crystal that really has none.", "Where Cu is beyond divalent, the gap and the moments can be false: r²SCAN with a U gave both to LaCuO₃, whose films are paramagnetic metals (Wang et al., arXiv:2504.07369, 2025)."], "caution": "Some of these results are doubtful; see the notes after them.", "structure": {"cell": {"a": 6.711, "b": 8.422, "c": 8.66, "alpha": 85.95, "beta": 79.78, "gamma": 82.96}, "sites": [["Ag", "2i", 0.2432, 0.2126, 0.2748], ["Ca", "2i", 0.2535, 0.6028, 0.8999], ["Cu", "2i", 0.224, 0.108, 0.7519], ["Cu", "2i", 0.2983, 0.7406, 0.3964], ["Cl", "2i", 0.0897, 0.9337, 0.294], ["Cl", "2i", 0.113, 0.6424, 0.6215], ["Cl", "2i", 0.1354, 0.2981, 0.9619], ["Cl", "2i", 0.362, 0.544, 0.1976], ["Cl", "2i", 0.3893, 0.2491, 0.5507], ["Cl", "2i", 0.3952, 0.8924, 0.8626]], "relaxed_in": "r²SCAN+U (U = 3 eV on Cu)", "before_relaxation": {"source": "a calculated one from the Alexandria database", "space_group": "C2/c", "cell": {"a": 12.649, "b": 11.836, "c": 6.778, "beta": 102.44}, "sites": [["Ag", "4e", 0, 0.2173, 0.25], ["Ca", "4e", 0, 0.6005, 0.25], ["Cu", "8f", 0.1807, 0.0778, 0.788], ["Cl", "8f", 0.1205, 0.4218, 0.1365], ["Cl", "8f", 0.1215, 0.2383, 0.6104], ["Cl", "8f", 0.1413, 0.0801, 0.0988]]}}, "values": {"formation_energy_eV_per_atom": -1.281, "energy_above_hull_meV_per_atom": 29, "band_gap_eV": 0.39, "gap_is_direct": false, "least_direct_gap_eV": 0.4, "density_g_per_cm3": 3.39, "volume_Å3_per_atom": 23.87, "magnetic_order": "antiferromagnetic", "kind_of_order_is_decided_in_this_method": false, "net_moment_μB_per_formula_unit": 0.0, "dimensions_of_bonding": 3, "is_polar": false, "nearest_neighbours_Å": {"Cu–Cl": 2.24, "Ag–Cl": 2.59, "Ca–Cl": 2.7}, "neighbours": {"Ag": "6 Cl at 2.59 to 2.99 Å [AgCl₆ octahedron, uneven bonds, angles 76 to 109°]", "Ca": "6 Cl at 2.70 to 2.80 Å [CaCl₆ octahedron, angles 82 to 100°]", "Cu1 and Cu2": "4 Cl at 2.24 to 2.45 Å [CuCl₄ tetrahedron, angles 102 to 129°]", "Cl1 and Cl5": "2 Cu at 2.24 to 2.28 Å (106 to 123° apart) and 1 Ag at 2.66 to 2.79 Å", "Cl2 and Cl6": "1 Cu at 2.27 to 2.28 Å, 1 Ag at 2.59 Å and 1 Ca at 2.70 to 2.73 Å", "Cl3 and Cl4": "1 Cu at 2.42 to 2.45 Å, 2 Ca at 2.73 to 2.80 Å and 1 Ag at 2.95 to 2.99 Å"}, "shortest_distances_of_other_pairs_Å": {"Cu–Cu": 3.59, "Ag–Ca": 3.91}, "lowest_mixture_of_other_formulas": [{"formula": "CaCl2", "space_group": "Pbcn", "share_of_atoms": 0.3, "formation_energy_eV_per_atom": -2.724, "structure_is_from": "the Materials Project"}, {"formula": "Cu13Cl15", "space_group": "Cm", "share_of_atoms": 0.255, "formation_energy_eV_per_atom": -0.716, "structure_is_by_analogy": true}, {"formula": "CuCl2", "space_group": "C2/m", "share_of_atoms": 0.245, "formation_energy_eV_per_atom": -0.75, "structure_is_from": "the Materials Project"}, {"formula": "AgCl", "space_group": "Fm-3m", "share_of_atoms": 0.2, "formation_energy_eV_per_atom": -0.63, "structure_is_from": "the Materials Project"}], "energy_above_that_mixture_meV_per_atom": 29}, "notes_on_the_results": {"notes": ["The crystal's relaxation began in space group C2/c with 20 atoms in the primitive cell, and didn't keep that symmetry.", "Through its 6 Cl, Ag shares edges with 3 Ca, and corners with 8 Cu. Through its 6 Cl, Ca shares edges with 3 Ag and 2 Ca, and corners with 6 Cu. Through its 4 Cl, each Cu shares corners with 4 Ag, 3 Ca and 2 Cu (Cu–Cl–Cu 106 to 123°).", "The magnetic order is undecided, since the lowest states are too close to rank with confidence.", "The gap depends on the order: in r²SCAN+U and on the same k-points, another state, with a net moment of 1.0 μB per formula unit, has a gap that is 0.22 eV narrower.", "Occupations of the d shells' natural orbitals, out of 1 for each spin, with U = 3 eV on Cu: Cu2, majority 1.00 × 2, 0.99 × 3 and minority 1.00 × 2, 0.99 × 2, 0.69; Cu1, majority 1.00 × 2, 0.99 × 3 and minority 1.00 × 2, 0.99 × 2, 0.78.", "The electrons with a U may settle in several states, and this is the lowest that a search found in this cell."]}, "run_times": {"relaxation_and_ground_state": ["The learned potential PET-MAD, first guess at the structure, which DFT may not use (20 atoms): 15 s on 4 vCPUs (AMD EPYC).", "r²SCAN+U single point, 2 runs (20 atoms, 24 k-points, spin-polarised): 39 to 44 s each on 4 vCPUs (Intel Xeon).", "r²SCAN+U single point, 47 runs: from 8 s (20 atoms, 36 k-points, spin-polarised, light settings) to 90 s (40 atoms, 18 k-points, spin-polarised, light settings) on 16 vCPUs, summing to 22 min.", "r²SCAN+U search for the lowest filling of the orbitals, 2 runs (20 atoms, spin-polarised, light settings): 2.7 min (8 k-points) and 9.3 min (9 k-points) on 4 vCPUs (Intel Xeon).", "r²SCAN+U search for the lowest filling of the orbitals (40 atoms, 8 k-points, spin-polarised, light settings): 19 s on 16 vCPUs (AMD EPYC).", "r²SCAN+U relaxation, 2 runs (20 atoms, spin-polarised): 24 s (45 k-points, 3 steps) and 3.0 min (90 k-points, 7 steps) on 16 vCPUs (Intel Xeon).", "r²SCAN+U single point with band energies, 3 runs (40 atoms, 48 k-points, spin-polarised): from 37 s (bands at 15 k-points) to 3.4 min (bands at 52 k-points) on 16 vCPUs, summing to 6.8 min.", "Together these used 9.5 vCPU-hours."]}}